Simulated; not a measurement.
{"formula": "Li2PdTeO6", "space_group": "Pnn2", "property": "band gap", "method": {"name": "HSE06, without phonons or spin–orbit coupling, but for the values that name the coupling", "program": "dft", "known_error": "We have no test on such crystals, and in our tests on nine compounds of Pd, Pt or Ir without moments, none an oxide, fluoride or chloride, HSE06 missed the measured gap by 0.3 eV on average, either way."}, "notes": ["If this gap lies between the filled and the empty d levels of Pd, excitations within that shell can absorb light far below it.", "The change that spin–orbit coupling makes to the gap is from HSE06 made self-consistent with it.", "Coordinates of k are in the reciprocal axes of the conventional cell."], "values": {"band_gap_eV": 3.18, "gap_type": "direct", "valence_top_at": "zone-boundary point k = (0.5, 0.5, 0.5)", "conduction_bottom_at": "zone-boundary point k = (0.5, 0.5, 0.5)", "least_direct_gap_eV": 3.18, "band_gap_with_spin_orbit_eV": 3.19, "least_direct_gap_with_spin_orbit_eV": 3.19}, "structure": {"cell": {"a": 4.824, "b": 5.139, "c": 8.337}, "sites": [["Li", "2a", 0, 0, 0], ["Li", "2b", 0, 0.5, 0.3966], ["Pd", "2a", 0, 0, 0.6033], ["Te", "2b", 0, 0.5, 0.7891], ["O", "4c", 0.2055, 0.334, 0.6148], ["O", "4c", 0.2102, 0.821, 0.7768], ["O", "4c", 0.2453, 0.3333, 0.9403]], "relaxed_in": "r²SCAN", "starting_structure": "a calculated one from the Open Quantum Materials Database"}, "ground_state": {"method": "r²SCAN", "program": "dft", "energy_above_hull_meV_per_atom": 5, "band_gap_eV": 1.83, "band_gap_with_spin_orbit_eV": 1.84, "magnetic_order": "none"}, "notes_on_the_results": {"notes": ["The remaining notes are on the crystal's structure and ground state.", "The crystal lies 5 meV per atom above another structure of this formula, one from our own calculations in space group R3."]}, "run_times": {"this_property": ["HSE06 single point with band energies, 2 runs (20 atoms): 11 s (18 k-points, bands at 1 k-point) and 56 s (75 k-points, bands at 11 k-points) on 16 vCPUs (Intel Xeon).", "HSE06+SOC single point with band energies (20 atoms, 18 k-points, bands at 1 k-point): 2.3 min on 16 vCPUs (Intel Xeon).", "Together these used 54 vCPU-minutes."]}}